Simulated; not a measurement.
{"formula": "Pd3Au", "space_group": "Pm-3m", "property": "orbital make-up of the electronic states", "method": {"name": "r²SCAN, with Löwdin's projections of the states", "program": "our DFT code", "known_error": "In our tests on 61 crystals, our DFT code and VASP agreed within 0.05 eV on a centre and 1 point on a share nine times in ten, but another choice of orbitals often changes a share by 10 to 60% of itself, and typically moves a centre by 0.1 eV, or by 0.3 for an early metal's d and 0.7 for a metal's p."}, "notes": ["Our DFT code projects the states on free atoms' orbitals, made orthogonal by Löwdin's method, and our own script averages over energy, so counts and shares are approximate.", "A shell's centre is the mean energy of the middle 80% of its filled states, over all its element's atoms, and its marks are the means around their 10% and 90% points. Its count includes its share of the bonds, so a formally empty shell has one too.", "Energies are from the Fermi level, and states are counted down to −12 eV. A shell may have gaps between its marks, so its centre is a mean and needn't be a level. Weight in a distant band can pull a mark far out, and the centre too.", "Densities of states are of both spins, and are converged to about 5%, except beside narrow peaks and in dips. Those at the Fermi level are averaged over about 0.1 eV, so beside a steep edge they take in its tail.", "The rest of the states lies in shells that aren't named, such as most elements' outer s, or in no orbital, as between the atoms. Most metals' empty p shells aren't projected on, so their neighbours' counts and shares take in part of that weight.", "These states are calculated without spin–orbit coupling, which would split Au 5d."], "caution": "The crystal's structure or ground state is in some doubt; see the notes after the results.", "values": {"filled_shells": {"Pd 4d": {"electrons_per_atom": 9.3, "centre_eV": -2.25, "lower_mark_eV": -4.7, "upper_mark_eV": -0.4}, "Au 5d": {"electrons_per_atom": 9.7, "centre_eV": -3.91, "lower_mark_eV": -5.3, "upper_mark_eV": -1.1}}, "states_at_the_fermi_level_per_eV_per_atom": 1.03, "mean_states_per_eV_per_atom_in_ranges_from_the_fermi_level": {"−1.5 to 0 eV": 1.9, "−0.3 to 0 eV": 1.66, "0 to 0.3 eV": 0.77, "0 to 1.5 eV": 0.37}, "shares_at_the_fermi_level_percent": {"Pd 4d": 89, "Au 5d": 4, "the rest": 7}, "states_at_the_fermi_level_per_eV_per_atom_of_its_element": {"Pd 4d": 1.23, "Au 5d": 0.18}}, "structure": {"cell": {"a": 3.964}, "sites": [["Pd", "3c", 0, 0.5, 0.5], ["Au", "1a", 0, 0, 0]], "relaxed_in": "r²SCAN", "starting_structure": "a calculated one from the Materials Project"}, "ground_state": {"method": "r²SCAN", "program": "our DFT code", "energy_above_hull_meV_per_atom": 0, "magnetic_order": "ferromagnetic", "kind_of_order_is_decided_in_this_method": false}, "notes_on_the_results": {"notes": ["Within 1.5 eV of the Fermi level the density of states, per eV and atom and averaged over about 0.1 eV, is highest (2.47) at −0.40 eV. Within 1.5 eV of the Fermi level it is lowest (0.23) at +0.95 eV.", "The remaining notes are on the crystal's structure and ground state.", "The magnetic order is undecided, since the lowest states are too close to rank with confidence. DFT often gives a metal weak moments that the real one lacks, so this one's may not be real.", "The moments vanish in a run with spin–orbit coupling, so the magnetic order that is given may exist only without it."]}, "run_times": {"this_property": ["Our DFT code, r²SCAN single point with density of states, 4 runs (4 atoms, 17×17×17 k-mesh for the density of states, spin-polarised): from 19 s (9×9×9 k-mesh) to 54 s (14×14×14 k-mesh) on 4 vCPUs (AMD EPYC), summing to 2.2 min."]}}